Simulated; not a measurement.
{"formula": "Cu7P12S9Cl7", "space_group": "P6_3mc", "property": "electric field gradients and quadrupole couplings", "method": {"name": "r²SCAN", "program": "dft", "known_error": "In our tests on 74 crystals, 83 quadrupole couplings of various elements lay typically 10% from the measured ones, and within 25% four times in five, though small ones can be far off."}, "notes": ["The gradients are for atoms at rest. Vzz is the tensor's principal value of largest size. A coupling is the size of eQVzz/h, for the isotope's tabulated quadrupole moment Q (Stone, IAEA, INDC(NDS)-0833, 2021). A site's number counts its element's sites in the structure's order.", "The remaining notes are on the crystal's structure and ground state.", "r²SCAN binds monovalent Cu in halides too weakly against divalent Cu and the metal, by 0.3 to 0.5 eV for each Cu atom in our tests against measurement. So it makes the real CuCl, CuBr and CuI unstable, and halides with less Cu too stable.", "r²SCAN puts Cu's and Ag's filled d levels too high, so such a compound's gap is typically 0.6 to 1.1 eV too narrow, and can close."], "caution": "Some of these results are doubtful; see the notes after them.", "structure": {"cell": {"a": 16.599, "c": 6.252}, "sites": [["Cu", "2b", "1/3", "2/3", 0], ["Cu", "6c", 0.0788, 0.9212, 0.0458], ["Cu", "6c", 0.4552, 0.5448, 0.5525], ["P", "6c", 0.1488, 0.8512, 0.1593], ["P", "6c", 0.2605, 0.7395, 0.135], ["P", "12d", 0.1675, 0.4751, 0.4238], ["S", "6c", 0.2031, 0.7969, 0.9318], ["S", "12d", 0.0702, 0.3373, 0.3515], ["Cl", "2b", "1/3", "2/3", 0.6389], ["Cl", "6c", 0.0733, 0.9267, 0.6732], ["Cl", "6c", 0.4697, 0.5303, 0.9144]], "relaxed_in": "r²SCAN", "starting_structure": "a calculated one from the Materials Project"}, "values": {"sites": {"Cu1": {"Vzz_1e21_V_per_m2": 0.096, "asymmetry": 0.0, "Vzz_axis": "along c (towards a neighbouring Cl)", "isotope": "63Cu", "quadrupole_coupling_size_MHz": 0.511, "highest_NQR_line_MHz": 0.256}, "Cu2": {"Vzz_1e21_V_per_m2": -0.67, "asymmetry": 0.08, "Vzz_axis": "at 59° to its shortest bond (to P)", "isotope": "63Cu", "quadrupole_coupling_size_MHz": 3.56, "highest_NQR_line_MHz": 1.78}, "Cu3": {"Vzz_1e21_V_per_m2": 2.66, "asymmetry": 0.57, "Vzz_axis": "at right angles to c", "isotope": "63Cu", "quadrupole_coupling_size_MHz": 14.2, "highest_NQR_line_MHz": 7.45}, "P1": {"Vzz_1e21_V_per_m2": -10.7, "asymmetry": 0.05}, "P2": {"Vzz_1e21_V_per_m2": 7.48, "asymmetry": 0.95}, "P3": {"Vzz_1e21_V_per_m2": 7.17, "asymmetry": 0.79}, "S1": {"Vzz_1e21_V_per_m2": -20.3, "asymmetry": 0.74, "isotope": "33S", "quadrupole_coupling_size_MHz": 34.1, "highest_NQR_line_MHz": 18.5}, "S2": {"Vzz_1e21_V_per_m2": -19.3, "asymmetry": 0.77, "isotope": "33S", "quadrupole_coupling_size_MHz": 32.5, "highest_NQR_line_MHz": 17.7}, "Cl1": {"Vzz_1e21_V_per_m2": 11.1, "asymmetry": 0.0, "isotope": "35Cl", "quadrupole_coupling_size_MHz": 21.9, "highest_NQR_line_MHz": 10.9}, "Cl2": {"Vzz_1e21_V_per_m2": -9.7, "asymmetry": 0.01, "isotope": "35Cl", "quadrupole_coupling_size_MHz": 19.2, "highest_NQR_line_MHz": 9.58}, "Cl3": {"Vzz_1e21_V_per_m2": 10.5, "asymmetry": 0.76, "isotope": "35Cl", "quadrupole_coupling_size_MHz": 20.8, "highest_NQR_line_MHz": 11.3}}}, "ground_state": {"method": "r²SCAN", "program": "dft", "energy_above_hull_meV_per_atom": 1, "magnetic_order": "none"}, "notes_on_the_results": {"notes": ["By Löwdin's projections, Cu1's d orbitals hold 9.73 electrons, and dxy + dx²−y² − (dxz + dyz)/2 − dz² is +0.01, with z along the axis of Vzz; Cu2's d orbitals hold 9.78 electrons, and dxy + dx²−y² − (dxz + dyz)/2 − dz² is −0.01, with z along the axis of Vzz; Cu3's d orbitals hold 9.75 electrons, and dxy + dx²−y² − (dxz + dyz)/2 − dz² is +0.03, with z along the axis of Vzz. These counts move charge from anions to cations, so they compare only between sites with like neighbours, and to about 0.03 electron. A positive imbalance makes Vzz more positive, but uneven p orbitals, which aren't counted, often outweigh it.", "Where the asymmetry is near 1, Vzz's sign and axis say little."]}, "run_times": {"this_property": ["r²SCAN single point with electric field gradients (70 atoms, 54 k-points): 1.9 min on 16 vCPUs (Intel Xeon).", "r²SCAN single point (70 atoms, 54 k-points): 6.0 min on 16 vCPUs (Intel Xeon).", "Together these used 2.1 vCPU-hours."]}}